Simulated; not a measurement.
{"fragment": "SiSiSi", "formula": "Si3", "face": "Rh(111)", "about": "Part of a survey of atoms and small clusters of C, B, Si and P, some with N or O, which a precursor or co-reactant might leave in the thermal atomic layer deposition of Rh on itself. The slab was cut from the crystal at rev-vdW-DF2's lattice (a = 3.811 Å), and is 6.6 Å thick, with its lowest 50% of atoms held. In rev-vdW-DF2's tests of this slab with Cl, CO and an adatom, a finer k-mesh than the energies' moved an energy of adsorption by up to 0.01 eV (0.6%), a wider cell (where the site was the same) by 0.04 eV (2.1%), and more held layers by 0.06 eV (3.0%), where the percentages are of those energies' mean size. The clean slab has no moment in rev-vdW-DF2, but r²SCAN+rVV10 has a magnetic state that is 3 meV an atom lower, which isn't used.", "method": "Plane-wave PAW DFT. rev-vdW-DF2 made the structures and vibrations, from starts that learned potentials proposed, and r²SCAN+rVV10, optB88-vdW and RPBE are single points on those structures. optB88-vdW is close kin to rev-vdW-DF2, so their agreement shows little, and RPBE has no dispersion, so it binds large fragments too weakly. A star marks what is adsorbed. Each fragment is alone in its cell on a clean face, where a film that grows is crowded and rough. Energies are electronic, with no zero-point energy unless they say so. The slab is Rh64, with its lowest 32 atoms held, in a cell of 1.01 nm² by 22.5 Å, with a dipole correction. Its k-mesh is 2×2 shifted for structures and 3×3 shifted for energies, which are extrapolated from a Gaussian smearing of 0.2 eV. Each energy had a search for lower electronic states. rev-vdW-DF2's also tested for a magnet, and the other methods have spin only where it found one. Free molecules and solids were relaxed in rev-vdW-DF2 too, in cells and meshes of their own, and each method has one cutoff for them and the slab. Atoms count as bonded within 1.22 times the sum of their covalent radii plus 0.1 Å, and hollows of different stacking aren't told apart. Wavenumbers are with the slab held still, so by the reduced mass the stretch of a bond to one of its atoms is too low, by up to about half where that atom is much the lighter.", "search": "The learned potential PET-MAD relaxed 112 starts, which were made by docking it at random sites. It then tried 64 changes to the lowest. Another learned potential relaxed 144 more starts. DFT relaxed 2 of the proposed structures.", "known_errors": ["Against 9 binding energies of H, O and small molecules on Ru, Rh and Ir, derived from measurements, the mean absolute error was 0.33 eV (29% of the mean size) in rev-vdW-DF2, 0.49 (43%) in r²SCAN+rVV10, 0.33 (29%) in optB88-vdW and 0.29 (25%) in RPBE. In rev-vdW-DF2, all of them were too strong. RPBE's error is mostly that of NH₃ and two alkanes, which it binds too weakly or not at all. In rev-vdW-DF2, 7 differences between them of over 0.2 eV (0.61 on average) were 25% off, and 100% had the right sign. So rev-vdW-DF2 missed our pass mark (0.2 eV and 25%, with differences under 50% off and 85% right in sign). Trends between faces are barely tested. No measured case had a halogen, a precursor or a large ligand, or was on Mo or a compound.", "No measured case had B, Si, P, a bare cluster or a C–C scission, and the error in an energy of formation grows with each atom.", "A random 75 early fragments were searched again, about three times as hard and from another seed. In rev-vdW-DF2 that found a state over 0.1 eV lower (3% of a mean formation energy) in 6 of them, by at most 0.8 eV. The larger ones among them had had about 50 to 65 starts on PET-MAD, where later ones have 112."], "first_starts_that_became_something_else_on_PET-MAD": {"Si2* + Si*": 61, "3 Si*": 42, "cyclo[SiSiSi]*": 2}, "formation_energy_eV": {"reaction": "3 SiH4(g) → SiSiSi* + 6 H2(g)", "rev-vdW-DF2": -4.25, "r²SCAN+rVV10": -4.34, "optB88-vdW": -3.87, "RPBE": -3.06, "range": "1.28 eV, 33% of their mean size (0.47 eV without RPBE)", "signs": "agree"}, "formation_energy_per_atom_eV": {"rev-vdW-DF2": -1.42, "r²SCAN+rVV10": -1.45, "optB88-vdW": -1.29, "RPBE": -1.02}, "in_rev-vdW-DF2": {"bonded": "Si to 3 Rh (×3)", "bonds_to_the_slab_Å": {"Si1–Rh(s)": [2.31, 2.32, 2.4], "Si2–Rh(s)": [2.33, 2.37, 2.38], "Si3–Rh(s)": [2.31, 2.32, 2.39]}, "own_bonds_Å": {"Si1–Si2": 2.81, "Si2–Si3": 2.81}, "bader_charge_e": 2.1, "bader_charges_e": {"Si1": 0.72, "Si2": 0.66, "Si3": 0.72}, "work_function_eV": {"clean": 5.43, "with_it": 5.21}, "d_band_centre_of_the_bonded_atoms_when_clean_eV": -1.77, "largest_move_of_a_slab_atom_Å": 0.11, "wavenumbers_cm-1": "158 174 195 204 210 214 308 318 320", "poses_and_their_eV_above_it_on_the_structures_mesh": [["Si to 3 Rh (×3)", 0.0], ["Si to 3 Rh (×3)", 0.11]], "structure_Å": "Si1 0.00 0.00 1.78; Si2 -1.44 2.41 1.82; Si3 -2.80 4.87 1.78; Rh(s) -1.41 -0.68 0.07; Rh(s) 0.04 1.72 0.11; Rh(s) 1.41 -0.65 0.07; Rh(s) -2.77 1.67 0.06; Rh(s) -1.31 4.05 0.10; Rh(s) -4.12 4.01 0.07; Rh(s) -2.68 6.42 0.07"}, "doubts": ["Some of these results are doubtful; see the notes after them."], "notes_on_the_results": {"doubts": ["It has Si and Si 2.81 Å apart, well beyond a single bond, so they're neighbours with at most a weak bond, and parting them may be no more than a hop."]}, "run_times": ["a search for a fragment's poses with the learned potential PET-MAD (67 atoms): 375 s on 16 vCPUs (AMD EPYC).", "relaxations with a learned potential, and not DFT (67 atoms): 9 s on one shared H100.", "rev-vdW-DF2 relaxation of a slab, 3 runs (64 to 67 atoms): 27 to 62 s each on 16 vCPUs (AMD EPYC, Intel Xeon).", "rev-vdW-DF2 single point on a slab, with a search for lower electronic states, 3 runs (64 to 67 atoms): 21 to 1,203 s each on 16 vCPUs (AMD EPYC, Intel Xeon).", "r²SCAN+rVV10 single point on a slab, with a search for lower electronic states, 2 runs (64 to 67 atoms): 103 to 214 s each on 16 vCPUs (AMD EPYC, Intel Xeon).", "optB88-vdW single point on a slab, with a search for lower electronic states, 2 runs (64 to 67 atoms): 43 to 191 s each on 16 vCPUs (AMD EPYC, Intel Xeon).", "RPBE single point on a slab, with a search for lower electronic states, 2 runs (64 to 67 atoms): 26 to 66 s each on 16 vCPUs (AMD EPYC).", "rev-vdW-DF2 force constants of an adsorbate by finite differences in the DFT code (67 atoms): 220 s on 16 vCPUs (AMD EPYC)."]}